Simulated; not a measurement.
{"formula": "CoRu2Al3", "space_group": "P4/mmm", "property": "magnetic ordering temperature, exchange couplings and magnons", "method": {"name": "r²SCAN linear response, with a classical Monte Carlo", "program": "The DFT code and UppASD 6.0.2"}, "notes": ["The spins are turned slightly, with all the electrons free to relax, and the energy is mapped on E = −Σ J e·e over pairs of unit vectors, so a positive J favours parallel spins.", "The Curie–Weiss temperature is much rougher than an ordering temperature, and can have the wrong sign where couplings compete.", "A coupling's neighbours are the number of such pairs that an atom of its first site has, on average.", "The remaining notes are on the crystal's structure and ground state.", "r²SCAN puts the magnetic metals Cr, Fe and Co too low in energy beside many of their compounds, so one that has been made can seem unstable, most of all where that element is among its competing phases.", "r²SCAN can give a metal moments that are too large, or that the real one lacks, and can choose the wrong order."], "caution": "Some of these results are doubtful; see the notes after them.", "values": {"neel_temperature_K": 112, "mean_field_temperature_K": 148, "curie_weiss_temperature_K": -126, "model_keeps_the_order": true, "magnon_bandwidth_meV": 256, "fastest_magnon_speed_km_per_s": 96, "slowest_magnon_speed_km_per_s": 48, "mean_spins_with_what_they_induce_μB": {"Co": 0.59}, "chief_couplings": [{"pair": "Co–Co", "distance_Å": 2.95, "neighbours": 2, "spins": "parallel", "J_meV": 5.01}, {"pair": "Co–Co", "distance_Å": 2.95, "neighbours": 2, "spins": "opposed", "J_meV": -4.01}, {"pair": "Co–Co", "distance_Å": 4.17, "neighbours": 4, "spins": "opposed", "J_meV": -6.37}, {"pair": "Co–Co", "distance_Å": 5.89, "neighbours": 2, "spins": "parallel", "J_meV": 4.6}, {"pair": "Co–Co", "distance_Å": 5.89, "neighbours": 2, "spins": "parallel", "J_meV": -3.12}, {"pair": "Co–Co", "distance_Å": 6.59, "neighbours": 4, "spins": "parallel", "J_meV": -0.79}, {"pair": "Co–Co", "distance_Å": 6.59, "neighbours": 4, "spins": "opposed", "J_meV": -0.44}, {"pair": "Co–Co", "distance_Å": 8.8, "neighbours": 2, "spins": "opposed", "J_meV": -2.52}, {"pair": "Co–Co", "distance_Å": 8.84, "neighbours": 2, "spins": "opposed", "J_meV": -2.38}, {"pair": "Co–Co", "distance_Å": 8.84, "neighbours": 2, "spins": "parallel", "J_meV": 0.56}, {"pair": "Co–Co", "distance_Å": 9.28, "neighbours": 4, "spins": "opposed", "J_meV": 1.19}, {"pair": "Co–Co", "distance_Å": 9.28, "neighbours": 4, "spins": "parallel", "J_meV": 0.35}]}, "structure": {"cell": {"a": 2.945, "c": 8.796}, "sites": [["Co", "1a", 0, 0, 0], ["Ru", "2g", 0, 0, 0.327], ["Al", "1d", 0.5, 0.5, 0.5], ["Al", "2h", 0.5, 0.5, 0.1594]], "relaxed_in": "r²SCAN", "starting_structure": "a calculated one from the Alexandria database"}, "ground_state": {"method": "r²SCAN", "program": "dft", "energy_above_hull_meV_per_atom": 22, "magnetic_order": "antiferromagnetic"}, "notes_on_the_results": {"notes": ["The state that began with all its spins parallel has lost its moments, and lies 16 meV per spin above this order in r²SCAN, which is far less than parallel spins do in the model. So its spins don't follow the model, and none of these values can be relied on.", "In this calculation it is a metal.", "All of one atom's couplings add up to: Co +56.1 meV. In such a sum each counts as positive where it favours this order. The model fades them out between 12 and 24 Å, and each sum is of the faded ones, though the chief couplings are given whole. Pairs that the crystal's symmetry relates have different couplings in this order, which no Heisenberg model on a rigid lattice would give. One cause may be that the order strains the cell, so that the pairs' lengths differ from those listed by up to 0.04 Å. The couplings are therefore averaged for all but the magnons, and then add up to: Co +38.2 meV. In the model, parallel spins lie 35 meV per spin above this order, with the structure held.", "In the model this order is stable against every small turn, so no spiral, canting or other order lies lower.", "Moments this small change their size as they turn, which the model leaves out, so the temperatures may be wrong by a factor of two or more.", "The magnons are from linear spin-wave theory without anisotropy. The higher magnons would be broadened by the electrons' spin flips. The model holds these small moments at a fixed size, so its magnons may be far off.", "The response is on a k-mesh of 576 points, with a smearing of 0.1 eV.", "A metal's distant couplings converge slowly. In our test on 142 metals of up to 16 atoms, by the force theorem, a k-mesh 1.5 times as fine, with the couplings faded out by 36 Å, changed the mean-field temperature by a median 1%. It changed those stiffnesses and magnon speeds that we would give as values by a median 3%, and one in ten by over 14%, and it reversed the order's stability against small turns in 9 of the metals.", "The remaining notes are on the crystal's structure and ground state.", "Another structure of this formula, one built by analogy with a form of NiRu₂Al₃, in space group Cmmm, lies 8 meV per atom below the crystal.", "In its magnetic order, a distortion strains the crystal by up to 0.4%, which is averaged out in the structure that is given."]}, "run_times": {"this_property": ["r²SCAN single point (12 atoms, 112 k-points, spin-polarised, light settings): 24 s on 4 vCPUs (Intel Xeon).", "r²SCAN single point with exchange couplings (12 atoms, 576 k-points, spin-polarised): 8.8 min on 8 vCPUs (Intel Xeon).", "UppASD, classical Heisenberg Monte Carlo temperature scan with the model's ground state and spin waves (2 spins and 760 couplings per cell, supercells of some thousands of spins): 6.5 min on 2 vCPUs (AMD EPYC).", "Together these used 85 vCPU-minutes."]}}